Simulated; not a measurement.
{"title": "Diffusion of O through Pd₂Si, as an interstitial", "series": ["Light impurities in Pd₂Si, between the sites", "O in silicides, between the sites"], "method": "Plane-wave PAW DFT in VASP 6.6.1, in a neutral periodic cell of the ideal crystal, of fixed size, with no spin–orbit coupling. The supercells have no spin, though PBEsol tested the guest's main structures for a moment. The learned potentials PET-OMat-S 1.0 and PET-MAD-S 1.6 proposed structures and shaped the optimiser's steps, and give none of the values. r²SCAN relaxed them with quicker settings: a coarse 2×2×2 k-mesh, a smearing of 0.2 eV, a cutoff of 400 eV, and softer PAW datasets, some with fewer semicore shells. Those also gave the guest's force constants, by central differences with the host held still. Its final energies are single points at 500 eV, with the recommended or harder datasets, on a 5×5×4 mesh in the coarse mesh's density (Harris's energy), extrapolated from a smearing of 0.1 eV to none. For those each structure was given any symmetry that it had within 0.1 Å, and stretched to those datasets' lattice, which was relaxed at 800 eV. r²SCAN+rVV10, PBEsol and RPBE gave single points at those structures on the coarse mesh, stretched to each one's own lattice (for r²SCAN+rVV10 only to first order, by the pressure), and take r²SCAN's correction for the mesh and its force constants. Each relaxed its own gases and elements.", "search": "Between them the potentials found 19 forms and tried 141 paths. r²SCAN's runs on those that could matter numbered 29 for single points, 2 for relaxations and 3 for searches for saddles. Each new saddle that converged was followed down to its ends. Twenty random cases were searched again, harder and from another seed but with the same potentials. They gave no path that was over 0.02 eV (1%) lower. The guest may push out a host atom that stays near, but the crystal has no other defect. In a real film, grain boundaries are often much faster than the lattice.", "definitions": "A migration barrier is the highest saddle of the lowest path found on which the guest can travel without end in those directions, over its lowest form. Directions are on the conventional cell's three axes. The diffusivity is a lone interstitial's, from harmonic transition-state theory for each hop found, summed over the crystal's network of them. It counts only the guest's own vibrations, and leaves out the host's, tunnelling, recrossing, expansion, melting and changes of phase. The theory fails where a barrier is under a few kT, and an error of 0.1 eV is 0.75 decades at 400 °C. The activation energy and D₀ are those of the tangent to ln D against 1/kT. The permeability is the interstitials' steady flux times a film's thickness, with 1 bar of each named gas on one side and no guest on the other. It assumes a dilute solution, surfaces in equilibrium with the gases, and that no compound of the guest forms, so under a reactive gas it's only a coefficient, to be scaled down to the guest's real activity. A relaxation volume is the defect's swelling of the crystal at a fixed shape: the rise in the cell's pressure times its volume, over the bulk modulus for an even scaling of the perfect crystal. A free crystal's can differ much where the crystal is anisotropic or its atoms shift under pressure, and a small one even in sign. The strain energy is roughly what the even swelling would release, and hasn't been taken off.", "known_errors": "The main method was set against measurements of B, C, N or O in compounds: 1 of its activation energies was off by 8% (0.17 eV too high). That had too few cases for a verdict. Any other quantity here is unchecked. In tests, a still finer mesh moved barriers by up to 0.04 eV (3%) in eight cases, harder datasets at 600 eV by up to 0.01 eV (1%) in six, and a self-consistent density by as much in five. The fine mesh's own correction can be 0.2 eV (about 10%), so the path that the coarse one chose may not be quite the lowest. The cell's size wasn't tested. Relaxation volumes come from the coarse mesh, and were up to 12% off for five interstitials, and probably about 20% for copper's vacancy, though one doubtful test gave 50%. A hop that seemed to lie well under the highest had only one single point, which can miss its top.", "host": {"name": "Pd₂Si", "structure": "Fe₂P type", "space_group": "P-62m (189)", "r²SCAN lattice constants, Å": [6.475, 6.475, 3.509], "r²SCAN bulk modulus, under a uniform stretch with no relaxation, GPa": 197, "supercell": "108 sites, about 11 Å or more from their images", "formation energy, eV per atom": {"r²SCAN": -0.69, "r²SCAN+rVV10": -0.7, "PBEsol": -0.76, "RPBE": -0.66}, "r²SCAN mean Bader charges, e": {"Pd": -0.39, "Si": 0.77}}, "traps": "In r²SCAN, the Pd vacancy binds this guest by 1.14 eV. In r²SCAN, the Si vacancy binds this guest by 0.62 eV. That vacancy isn't a plain one: with the guest a host atom leaves its site. Such traps lower the effective diffusivity, but not the steady permeation by interstitials.", "values": {"migration barrier along [0 0 1], eV": {"static": {"r²SCAN": 1.04, "r²SCAN+rVV10": 1.04, "PBEsol": 1.0, "RPBE": 0.95}, "with zero-point energies": {"r²SCAN": 1.04, "r²SCAN+rVV10": 1.04, "PBEsol": 1.01, "RPBE": 0.95}}, "migration barrier in all three dimensions, eV": {"static": {"r²SCAN": 1.72, "r²SCAN+rVV10": 1.7, "PBEsol": 1.51, "RPBE": 1.55}, "with zero-point energies": {"r²SCAN": 1.74, "r²SCAN+rVV10": 1.72, "PBEsol": 1.54, "RPBE": 1.57}}, "agreement": "r²SCAN, r²SCAN+rVV10, PBEsol and RPBE put the lowest static barrier from 0.95 to 1.04 eV, a spread of 9% of r²SCAN's value.", "diffusivity in the fastest direction": {"direction, in r²SCAN at 400 °C": "along [0 0 1]", "log₁₀ D, with D in m²/s": {"100 °C": {"r²SCAN": -21.0, "r²SCAN+rVV10": -21.0, "PBEsol": -19.8, "RPBE": -19.7}, "400 °C": {"r²SCAN": -14.7, "r²SCAN+rVV10": -14.7, "PBEsol": -13.9, "RPBE": -14.0}, "800 °C": {"r²SCAN": -11.8, "r²SCAN+rVV10": -11.8, "PBEsol": -11.2, "RPBE": -11.3}}, "activation energy at 400 °C, eV": {"r²SCAN": 1.05, "r²SCAN+rVV10": 1.05, "PBEsol": 0.96, "RPBE": 0.95}, "log₁₀ D₀ at 400 °C, with D₀ in m²/s": {"r²SCAN": -6.9, "r²SCAN+rVV10": -6.9, "PBEsol": -6.7, "RPBE": -6.9}}, "diffusivity in the slowest direction": {"direction, in r²SCAN at 400 °C": "within the (0 0 1) plane", "log₁₀ D, with D in m²/s": {"100 °C": {"r²SCAN": -30.8, "r²SCAN+rVV10": -30.6, "PBEsol": -27.4, "RPBE": -28.6}, "400 °C": {"r²SCAN": -20.4, "r²SCAN+rVV10": -20.3, "PBEsol": -18.4, "RPBE": -19.2}, "800 °C": {"r²SCAN": -15.6, "r²SCAN+rVV10": -15.6, "PBEsol": -14.4, "RPBE": -14.9}}, "activation energy at 400 °C, eV": {"r²SCAN": 1.72, "r²SCAN+rVV10": 1.7, "PBEsol": 1.47, "RPBE": 1.56}, "log₁₀ D₀ at 400 °C, with D₀ in m²/s": {"r²SCAN": -7.6, "r²SCAN+rVV10": -7.6, "PBEsol": -7.4, "RPBE": -7.6}}, "log₁₀ of the permeability in the fastest direction, in atoms m⁻¹ s⁻¹": {"under O₂": {"100 °C": {"r²SCAN": 11.4, "r²SCAN+rVV10": 11.2, "PBEsol": 6.0, "RPBE": 6.7}, "400 °C": {"r²SCAN": 14.4, "r²SCAN+rVV10": 14.3, "PBEsol": 11.4, "RPBE": 11.8}, "800 °C": {"r²SCAN": 15.8, "r²SCAN+rVV10": 15.8, "PBEsol": 14.0, "RPBE": 14.2}}, "under H₂O and H₂": {"100 °C": {"r²SCAN": -16.9, "r²SCAN+rVV10": -17.1, "PBEsol": -24.3, "RPBE": -20.0}, "400 °C": {"r²SCAN": -0.1, "r²SCAN+rVV10": -0.3, "PBEsol": -4.3, "RPBE": -1.9}, "800 °C": {"r²SCAN": 7.8, "r²SCAN+rVV10": 7.7, "PBEsol": 5.2, "RPBE": 6.7}}}}, "the lowest form, in r²SCAN": {"form": "The guest lies 1.08 Å from the nearest site, which is one of Si. Site with no atom of its own within 0.7 Å: Si (2.5 Å from the guest). An atom of Si (1.7 Å from the guest) lies off the sites, or shares one.", "guest's nearest atoms' distances, Å": {"Si": [1.68, 1.71]}, "guest's Bader charge, e": -1.58, "guest's Bader volume, Å³": 10.6, "quanta of the guest's vibrations, meV": [21, 23, 90], "relaxation volume, Å³": 14.0, "strain energy of the fixed cell, eV": 0.08, "atoms around the guest (x y z from it, Å)": "Si -0.07 -0.23 1.66; Si -0.07 -0.19 -1.69; Pd 2.33 0.45 -0.78; Pd -1.82 1.55 -0.79; Pd 0.81 2.14 1.17; Pd -0.73 -2.52 -0.75; Pd -2.49 -0.62 1.16; Pd 1.50 -2.11 1.15; Pd 0.70 1.97 -2.48; Pd 1.42 -1.93 -2.43; Pd -2.31 -0.62 -2.46; Pd -1.40 1.41 2.82; Pd 2.00 0.17 2.82"}, "the highest saddle for travel along [0 0 1], in r²SCAN": {"on a hop in which": "the guest moves 1.51 Å", "form": "The guest lies 1.11 Å from the nearest site, which is one of Si.", "guest's nearest atoms' distances, Å": {"Si": [1.6]}, "guest's Bader charge, e": -1.39, "guest's Bader volume, Å³": 10.4, "quanta of the guest's vibrations, meV": [25, 40, 96], "relaxation volume, Å³": 15.3, "strain energy of the fixed cell, eV": 0.09, "atoms around the guest (x y z from it, Å)": "Si -1.46 -0.30 -0.57; Pd 0.46 -2.21 -0.06; Pd -0.24 2.24 -0.09; Pd 1.24 0.50 1.85; Pd 1.27 0.51 -1.94; Si 2.22 1.76 -0.05; Pd 3.06 -0.59 -0.06; Pd -1.84 -2.06 1.65; Pd -2.49 1.47 1.69; Pd -2.45 1.47 -1.80; Pd -1.83 -2.26 -1.78; Si 2.20 -2.01 1.70; Si 2.19 -2.02 -1.83"}, "the highest saddle for travel in all three dimensions, in r²SCAN": {"on a hop in which": "an atom of Pd moves 2.45 Å", "form": "The guest lies 1.48 Å from the nearest site, which is one of Si.", "guest's nearest atoms' distances, Å": {"Si": [1.63], "Pd": [2.08]}, "guest's Bader charge, e": -1.33, "guest's Bader volume, Å³": 9.5, "quanta of the guest's vibrations, meV": [50, 60, 85], "relaxation volume, Å³": 15.5, "strain energy of the fixed cell, eV": 0.1, "atoms around the guest (x y z from it, Å)": "Si 0.68 -1.18 0.90; Pd -0.82 1.41 1.29; Pd -1.31 -1.26 -1.15; Pd 1.74 0.50 -1.15; Si 0.67 2.70 -1.08; Si -2.67 0.77 -1.08; Si 0.66 -1.15 -2.69; Pd -0.63 1.10 -2.75; Pd -1.10 -1.08 2.65; Pd 1.48 0.42 2.65; Pd 1.49 -2.58 -0.91; Pd -0.65 -3.24 0.82; Pd 3.14 -1.06 0.82"}, "path": {"about": "These hops can be repeated without end, with any steps between forms that differ by under 0.35 Å, which are taken to have no barrier and aren't listed. Energies here are r²SCAN's with the quicker settings, which can be 0.1 eV or more off, over form A, which is the lowest. A form with no energy wasn't fully relaxed in DFT, and its shape may be a learned potential's. A is in none of these hops, so the barrier includes their forms' height over it, and reaching them from A may cost more.", "forms": {"A": {"energy, eV": 0.0, "form": "The guest lies 1.08 Å from the nearest site, which is one of Si. Site with no atom of its own within 0.7 Å: Si (2.5 Å from the guest). An atom of Si (1.7 Å from the guest) lies off the sites, or shares one.", "guest's nearest atoms' distances, Å": {"Si": [1.68, 1.71]}}, "B": {"energy, eV": null, "form": "The guest lies 1.23 Å from the nearest site, which is one of Si.", "guest's nearest atoms' distances, Å": {"Si": [1.67, 1.71]}}, "C": {"energy, eV": 0.12, "form": "The guest lies 1.75 Å from the nearest site, which is one of Si.", "guest's nearest atoms' distances, Å": {"Si": [1.71, 1.71]}}, "D": {"energy, eV": null, "form": "The guest lies 1.13 Å from the nearest site, which is one of Si.", "guest's nearest atoms' distances, Å": {"Si": [1.66]}}, "E": {"energy, eV": null, "form": "The guest lies 1.08 Å from the nearest site, which is one of Si.", "guest's nearest atoms' distances, Å": {"Si": [1.64]}}, "F": {"energy, eV": null, "form": "The guest lies 1.25 Å from the nearest site, which is one of Si.", "guest's nearest atoms' distances, Å": {"Si": [1.62]}}}, "hops": [{"from": "B", "to": "C", "top, eV": null, "note": "No saddle was shown to join these forms. The path is a learned potential's or a straight one, which DFT checked only by single points."}, {"from": "C", "to": "D", "top, eV": null, "note": "No saddle was shown to join these forms. The path is a learned potential's or a straight one, which DFT checked only by single points."}, {"from": "E", "to": "F", "in which": "the guest moves 1.51 Å", "top, eV": 1.06}, {"from": "F", "to": "E", "in which": "the guest moves 1.51 Å", "top, eV": 1.06}, {"from": "D", "to": "C", "top, eV": null, "note": "No saddle was shown to join these forms. The path is a learned potential's or a straight one, which DFT checked only by single points."}, {"from": "C", "to": "B", "top, eV": null, "note": "No saddle was shown to join these forms. The path is a learned potential's or a straight one, which DFT checked only by single points."}]}, "notes_on_the_results": {"doubts": ["At a limiting saddle it's mostly the host's atoms that move, so its prefactor assumes a quantum of 20 meV for them."]}, "run_times": ["a perfect crystal, relaxed in r²SCAN in VASP, 4 runs (1 to 9 atoms): 72 to 520 s each on 32 vCPUs (AMD EPYC, Intel Xeon).", "a perfect crystal, relaxed in PBEsol in VASP, 3 runs (1 to 9 atoms): 35 to 534 s each on 32 vCPUs (AMD EPYC, Intel Xeon).", "a perfect crystal, relaxed in RPBE in VASP, 3 runs (1 to 9 atoms): 33 to 388 s each on 32 vCPUs (AMD EPYC, Intel Xeon).", "a perfect crystal, relaxed in r²SCAN+rVV10 in VASP, 3 runs (1 to 9 atoms): 38 to 1,070 s each on 32 vCPUs (AMD EPYC, Intel Xeon).", "a reference gas, relaxed in r²SCAN in VASP, with its vibrations, 3 runs (2 to 3 atoms): 197 to 478 s each on 16 vCPUs (AMD EPYC).", "a reference gas, relaxed in PBEsol in VASP, with its vibrations, 3 runs (2 to 3 atoms): 195 to 297 s each on 16 vCPUs (AMD EPYC, Intel Xeon).", "a reference gas, relaxed in RPBE in VASP, with its vibrations, 3 runs (2 to 3 atoms): 90 to 297 s each on 16 vCPUs (AMD EPYC, Intel Xeon).", "a reference gas, relaxed in r²SCAN+rVV10 in VASP, with its vibrations, 3 runs (2 to 3 atoms): 550 to 1,077 s each on 16 vCPUs (AMD EPYC).", "single points in r²SCAN and r²SCAN+rVV10 in VASP, with Bader charges by critic2, and r²SCAN's levels on the fine mesh, 6 runs (108 to 109 atoms): 2,068 to 7,751 s each on 32 vCPUs (AMD EPYC, Intel Xeon).", "a PBEsol single point in VASP, on the coarse mesh, 6 runs (108 to 109 atoms): 544 to 723 s each on 16 vCPUs (AMD EPYC, Intel Xeon).", "a RPBE single point in VASP, on the coarse mesh, 6 runs (108 to 109 atoms): 499 to 745 s each on 16 vCPUs (AMD EPYC).", "a search for forms and paths with the learned potential PET-OMat-S 1.0, which only proposes structures (109 atoms): 1,622 s on 8 vCPUs (AMD EPYC).", "a search for forms and paths with the learned potential PET-MAD-S 1.6, which only proposes structures (109 atoms): 2,100 s on 8 vCPUs (AMD EPYC).", "the choice of the next runs, with any further paths from the learned potential PET-OMat-S 1.0, 5 runs: 2 to 242 s each on 4 vCPUs (AMD EPYC, Intel Xeon).", "a r²SCAN single point in VASP, to screen a proposed structure, 29 runs (109 atoms): 461 to 1,152 s each on 16 vCPUs (AMD EPYC, Intel Xeon).", "a r²SCAN relaxation in VASP, with the guest's force constants, 2 runs (109 atoms): 2,672 to 3,043 s each on 32 vCPUs (AMD EPYC).", "a r²SCAN search for a saddle in VASP, with the guest's force constants and a descent to its ends, 3 runs (109 atoms): 8,878 to 15,502 s each on 32 vCPUs (AMD EPYC, Intel Xeon).", "PBEsol single points in VASP, with and without spin, 2 runs (109 atoms): 2,034 to 3,138 s each on 16 vCPUs (AMD EPYC)."]}